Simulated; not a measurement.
{"formula": "SrMnSeO6", "space_group": "P312", "property": "effective masses", "method": {"name": "r²SCAN+U without spin–orbit coupling or phonons, as the bare bands' conductivity masses, averaged over each edge's carriers at 300 K", "program": "The DFT code and BoltzTraP2 26.3.1"}, "notes": ["A carrier's mass is the harmonic mean over directions.", "The distance to the next band is the least at one k-point, among the states within 0.1 eV of the edge.", "The masses are averaged over magnetic domains.", "The moments are held in their order, which a real crystal may have lost at 300 K. Another order, even of nearly the same energy, can halve or double a heavy mass.", "These masses can depend strongly on the U, and with the same U two codes differed by a quarter in one of our tests. Real carriers in such a crystal may hop as small polarons, which are left out.", "The remaining notes are on the crystal's structure and ground state.", "In our tests on oxides, the gap in r²SCAN with a U missed measured ones by 0.5 eV on average, and was about as often too wide as too narrow.", "r²SCAN+U can choose the wrong magnetic order, or give one to a crystal that really has none."], "caution": "Some of these results are doubtful; see the notes after them.", "values": {"electron_mass_mₑ": 2.5, "electron_masses_by_direction_mₑ": {"in the ab plane": 2.1, "along c": 4.4}, "electron_density_of_states_mass_mₑ": 2.3, "effective_density_of_conduction_states_at_300_K_per_cm3": 8.8e+19, "distance_to_the_next_conduction_band_of_its_spin_eV": 0.13, "hole_mass_mₑ": 17, "hole_masses_by_direction_mₑ": {"in the ab plane": 17, "along c": 18}, "hole_density_of_states_mass_mₑ": 11, "effective_density_of_valence_states_at_300_K_per_cm3": 9.5e+20, "distance_to_the_next_valence_band_of_its_spin_eV": 0.1}, "structure": {"cell": {"a": 4.91, "c": 5.411}, "sites": [["Sr", "1a", 0, 0, 0], ["Mn", "1d", "1/3", "2/3", 0.5], ["Se", "1f", "2/3", "1/3", 0.5], ["O", "6l", 0.3873, 0.0145, 0.6902]], "relaxed_in": "r²SCAN+U (U = 1.7 eV on Mn)", "starting_structure": "a calculated one, made by putting other elements into a structure from the Materials Project or the Crystallography Open Database and relaxing it with the learned potential PET-OMat"}, "ground_state": {"method": "r²SCAN+U", "program": "dft", "energy_above_hull_meV_per_atom": 81, "magnetic_order": "antiferromagnetic"}, "notes_on_the_results": {"notes": ["The magnetic cell is twice as large as the crystal's primitive cell. That folds the bands, so the next band can be the same one, brought from another wavevector."], "on_the_method": {"known_error": "We have no test on magnets or on bands as narrow as its holes', whose masses depend strongly on the functional and the U, and whose real carriers often hop as small polarons."}}, "run_times": {"this_property": ["r²SCAN+U single point with band energies, 5 runs (18 atoms, 224 k-points, spin-polarised): from 41 s (bands at 73 k-points) to 1.7 min (bands at 320 k-points) on 16 vCPUs (AMD EPYC), summing to 5.8 min.", "BoltzTraP2, band interpolation and Boltzmann transport (18 atoms, 14 bands, 594 irreducible k-points): 11 s on 4 vCPUs (AMD EPYC).", "Together these used 94 vCPU-minutes."]}}